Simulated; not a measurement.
{"formula": "La2B5", "space_group": "P2_1/c", "property": "relaxed structure and formation energy", "method": {"name": "r²SCAN", "program": "dft", "known_error": "On alloys and other crystals with few anions or none in our tests, it missed measured formation enthalpies by 0.05 eV per atom and volumes by 1.5% on average. Its competing phases and elements may have used any of our builds. Put on one zero, their energies agreed within 0.13 meV per atom in nine of ten, but about one magnetic run in fifty ended in another state."}, "notes": ["A learned potential took the relaxation's first steps, and DFT finished it. No distortion of lower symmetry was looked for, except any that an order of spins or orbitals brings, so the crystal may be unstable against one.", "The hull is built from a list of measured and predicted phases of these elements, in the same method. Most of those were relaxed by a learned potential and then loosely by DFT, which in a few left the potential's cell as it was.", "The states at the Fermi level are averaged over about 0.1 eV.", "A label such as La1 counts that element's sites, in the structure's order."], "caution": "Some of these results are doubtful; see the notes after them.", "values": {"formation_energy_eV_per_atom": -0.543, "energy_above_hull_meV_per_atom": 14, "cohesive_energy_eV_per_atom": 6.09, "band_gap_eV": 0.0, "states_at_fermi_level_per_eV_per_atom": 0.28, "unenhanced_sommerfeld_coefficient_mJ_per_K2_per_mol_of_atoms": 0.67, "density_g_per_cm3": 5.49, "volume_Å3_per_atom": 14.33, "magnetic_order": "ferromagnetic", "kind_of_order_is_decided_in_this_method": false, "net_moment_μB_per_formula_unit": 0.23, "dimensions_of_bonding": 3, "is_polar": false, "nearest_neighbours_Å": {"B–B": 1.62, "La–B": 2.75}, "neighbours": {"La1": "12 B at 2.75 to 3.30 Å and 7 La at 3.64 to 3.88 Å", "La2": "12 B at 2.75 to 3.01 Å and 7 La at 3.64 to 3.88 Å", "B1": "2 B at 1.62 and 1.71 Å (144° apart) and 6 La at 2.82 to 3.30 Å", "B2, B3 and B4": "5 B at 1.71 to 1.85 Å and 4 La at 2.75 to 2.82 Å", "B5": "3 B (1 at 1.79, 1 at 1.80 and 1 at 1.99 Å) and 6 La at 2.89 to 3.01 Å"}, "lowest_mixture_of_other_formulas": [{"formula": "LaB4", "space_group": "P4/mbm", "share_of_atoms": 0.893, "formation_energy_eV_per_atom": -0.623, "structure_is_from": "the Materials Project"}, {"formula": "La", "share_of_atoms": 0.107}], "energy_above_that_mixture_meV_per_atom": 14}, "structure": {"cell": {"a": 7.366, "b": 7.413, "c": 7.443, "beta": 99.18}, "sites": [["La", "4e", 0.2357, 0.1868, 0.1409], ["La", "4e", 0.2357, 0.6811, 0.27], ["B", "4e", 0.0868, 0.5014, 0.9455], ["B", "4e", 0.3211, 0.5005, 0.972], ["B", "4e", 0.4978, 0.5404, 0.83], ["B", "4e", 0.4988, 0.1697, 0.4589], ["B", "4e", 0.4998, 0.5949, 0.5948]], "relaxed_in": "r²SCAN", "before_relaxation": {"source": "a guess, made by putting other elements into another crystal's structure, and relaxing or resizing it with learned potentials", "space_group": "P2_1/c", "cell": {"a": 7.342, "b": 7.412, "c": 7.436, "beta": 98.86}, "sites": [["La", "4e", 0.2306, 0.1879, 0.143], ["La", "4e", 0.2321, 0.6852, 0.2699], ["B", "4e", 0.0891, 0.5004, 0.9481], ["B", "4e", 0.3219, 0.5009, 0.9728], ["B", "4e", 0.498, 0.5394, 0.8302], ["B", "4e", 0.4991, 0.1698, 0.4597], ["B", "4e", 0.4998, 0.5949, 0.595]]}}, "notes_on_the_results": {"notes": ["The formation energy is relative to double hcp La and α-rhombohedral B.", "Another structure of this formula, one built by analogy with a form of Pr₂B₅, in space group C2/c, lies 3 meV per atom below the crystal, which counts as a tie, and has nearly the same volume.", "The relaxed crystal is itself among the listed phases, one built by analogy with a form of Sm₂B₅.", "The magnetic order is undecided, since a rougher run with opposed spins, which are slight within the atomic spheres, ended near or below parallel spins and wasn't followed up. DFT often gives a metal weak moments that the real one lacks, so this one's may not be real."]}, "run_times": {"relaxation_and_ground_state": ["The learned potential PET-MAD, first guess at the structure, which DFT may not use (28 atoms): 18 s on 4 vCPUs (AMD EPYC).", "r²SCAN single point, 13 runs: from 10 s (28 atoms, 3×3×3 k-mesh, spin-polarised) to 70 s (28 atoms, 90 k-points, spin-polarised, light settings) on 16 vCPUs, summing to 6.6 min.", "r²SCAN relaxation, 2 runs (28 atoms, 90 k-points, 6 steps): 17 s and 40 s (spin-polarised) on 16 vCPUs (AMD EPYC).", "r²SCAN single point with band energies (28 atoms, 224 k-points, bands at 197 k-points, spin-polarised): 2.0 min on 16 vCPUs (Intel Xeon).", "Together these used 2.6 vCPU-hours."]}}